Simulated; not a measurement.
{"material": "amorphous Al₄₆Ta₃₈Hf₁₆ oxide", "nominal_atomic_percent": {"Al": 15.54, "Hf": 5.41, "O": 66.22, "Ta": 12.84}, "how_its_cells_were_made": "The learned potential PET-MAD-S 1.6 cooled 6 melts of about 99 atoms (starting temperature 4000 to 4500 K) at 87 to 98 K/ps, with its pressure corrected to DFT's, to 45% of their starting temperature, and then to 300 K in a few ps. VASP, in r²SCAN+rVV10 without spin, then relaxed each glass's atoms and volume at 0 K. Springs kept the hot anions from pairing. So fast a quench leaves more disorder than a real glass has, and the composition may really crystallise or unmix.", "cell": "Number 4 of 6. One cell's values scatter about the glass's.", "atoms_in_the_cell": {"Al": 15, "Hf": 5, "O": 65, "Ta": 13}, "structure": {"method": "A learned potential's quench, last relaxed in r²SCAN+rVV10 by our DFT code.", "cubic_cell_side_angstrom": 10.553, "positions_angstrom": {"Al": [[10.39, 1.14, 9.52], [3.44, 3.77, 9.06], [3.08, 1.59, 0.13], [8.73, 9.96, 5.29], [3.75, 0.89, 2.75], [5.84, 3.89, 6.55], [8.29, 10.03, 2.57], [4.55, 6.63, 5.18], [9.71, 1.7, 4.03], [6.31, 9.98, 6.71], [5.9, 9.0, 3.86], [7.17, 1.51, 8.62], [0.68, 2.0, 1.48], [6.0, 0.16, 0.56], [0.76, 9.81, 3.3]], "Hf": [[4.08, 1.39, 7.18], [3.01, 9.36, 5.32], [0.74, 7.23, 5.9], [7.68, 7.78, 0.7], [0.76, 5.56, 0.7]], "O": [[1.3, 1.16, 0.01], [9.15, 4.85, 7.4], [9.76, 4.97, 9.77], [6.19, 6.55, 4.48], [2.87, 2.41, 5.6], [10.27, 0.67, 5.52], [6.73, 3.81, 4.9], [3.6, 5.59, 8.67], [8.73, 5.29, 3.83], [9.49, 9.45, 3.74], [4.22, 8.09, 9.21], [7.24, 6.16, 1.77], [8.89, 8.12, 9.42], [4.29, 0.5, 0.98], [2.17, 8.28, 7.05], [4.55, 2.46, 3.21], [7.59, 3.94, 10.5], [6.99, 9.25, 5.19], [9.2, 2.93, 2.82], [9.69, 8.61, 6.52], [8.69, 0.64, 9.02], [7.25, 3.14, 7.94], [1.2, 8.6, 4.58], [6.41, 9.13, 10.52], [6.66, 1.64, 10.32], [3.12, 1.84, 8.91], [3.96, 3.31, 0.19], [5.29, 0.17, 3.59], [1.48, 7.39, 10.05], [0.15, 0.89, 2.78], [0.14, 9.87, 9.1], [8.04, 0.97, 4.22], [4.93, 5.01, 2.67], [0.56, 5.35, 5.19], [2.72, 5.51, 1.18], [5.63, 1.97, 5.83], [9.05, 9.53, 1.02], [2.28, 4.17, 3.54], [4.77, 7.31, 6.79], [4.6, 3.35, 7.73], [6.99, 6.44, 9.67], [7.04, 8.75, 2.53], [0.12, 2.26, 8.06], [6.82, 3.3, 2.52], [4.34, 8.23, 4.27], [2.53, 2.08, 1.88], [4.58, 10.09, 6.29], [0.5, 6.03, 2.65], [6.4, 5.45, 7.56], [5.81, 0.59, 8.07], [0.97, 6.19, 7.75], [0.26, 2.91, 4.8], [4.43, 4.78, 5.57], [9.63, 2.0, 0.42], [9.81, 7.08, 0.83], [1.65, 3.79, 6.96], [6.94, 8.62, 7.82], [1.63, 4.22, 9.6], [2.15, 0.36, 6.7], [8.02, 0.1, 6.83], [1.1, 9.14, 1.68], [2.71, 6.44, 5.35], [0.56, 3.79, 1.65], [7.24, 0.76, 1.85], [2.53, 10.52, 3.71]], "Ta": [[6.84, 5.26, 3.34], [8.97, 9.42, 8.12], [0.29, 4.45, 8.23], [6.23, 2.02, 4.04], [2.67, 7.2, 8.58], [10.4, 4.53, 3.49], [7.82, 4.8, 8.81], [3.53, 4.05, 1.98], [1.05, 1.83, 6.33], [2.55, 4.46, 5.34], [0.06, 8.7, 0.25], [5.74, 7.27, 8.36], [7.91, 2.52, 1.13]]}}, "density": {"method": "The volume that VASP's r²SCAN+rVV10 gave after the learned potential's quench.", "known_error": "It was 4% from the measured density (root mean square) in 45 oxide glasses and dense films.", "g_per_cm3": 6.62}, "thermal_conductivity": {"method": "Calculated by the harmonic theory of Allen and Feldman, in r²SCAN+rVV10 without spin, by our plane-wave PAW DFT code. That relaxed the cell's atoms again at its volume, to 0.003 eV/Å, and found its force constants by perturbation theory, at 500 eV and Γ. They were interpolated to 4×4×4 wavevectors, with the long-ranged forces of the Born charges. A mode's diffusivity sums its couplings to the others by the heat flux, and we gave that sum's delta function a Gaussian's standard deviation of 1.3 meV, which is four spacings of the lower half of the modes. The modes have Bose–Einstein statistics, and the structure is frozen at every temperature. Anharmonicity, the long free paths of sound waves, any electrons' heat and a film's interfaces are left out.", "known_error": "It usually reads low, and it failed its check on films. For about 55 bulk oxide glasses at room temperature, it gave a median 0.8 of the measured value, and 0.65 to 1.1 for eight in ten. About a quarter of those were measured as diffusivities, which we multiplied by our own heat capacities. For 19 oxide and nitride films the median was 0.8 too, but that range was 0.5 to 1.6, and it predicted the changes between one laboratory's films no better than assuming none. In–Zn and In–Ga–Zn oxides read 0.45 to 0.75, and no oxide of Hf or Zr could be checked. Other temperatures are nearly unchecked, and the cold values can be much lower still, as Si₃N₄'s was at 100 K.", "at_300_k_w_per_m_k": 0.849, "along_x_y_and_z_at_300_k_w_per_m_k": [0.932, 0.738, 0.878], "by_temperature_w_per_m_k": {"100 K": 0.36, "150 K": 0.532, "200 K": 0.668, "250 K": 0.772, "300 K": 0.849, "400 K": 0.95, "500 K": 1.01, "600 K": 1.04}}, "dielectric_response": {"method": "Perturbation theory in r²SCAN+rVV10 by our DFT code, on a shifted 2×2×2 mesh, with the ions' part from the harmonic modes at Γ. One soft mode can dominate that part in a cell.", "known_error": "These weren't themselves checked against measurements. In 356 oxide cells both constants were a median 2% above those of a method in VASP, whose static constant erred by about 25% against measured oxides. That one was 1.6 to 1.8 times too high for five of nine films with much La or Zr, and only 0.4 to 0.6 of the four highest measured constants, those of Nb₂O₅, SrTa₂O₆, LaLuO₃ and a bismuth borate.", "electronic_dielectric_constant": 3.8, "static_dielectric_constant": 16.3, "mean_born_charges_e": {"Al": 3.09, "Hf": 4.99, "O": -2.21, "Ta": 5.58}}, "run_times": ["r²SCAN+rVV10 relaxation, perturbation theory with a field and Allen–Feldman sums in our DFT code (98 atoms): 492 s on 16 vCPUs (AMD EPYC)."]}